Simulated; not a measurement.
{"formula": "Bi5Nb3O15", "space_group": "Pnc2", "property": "spontaneous polarisation and its reversal", "method": {"name": "r²SCAN+rVV10, by the Berry phase along a path from a relaxed non-polar structure, at 0 K", "program": "The DFT code, with our own scripts for that structure, the path, the branch and the barrier", "known_error": "In our tests on 22 ferroelectric phases, the polarisation at 0 K was typically 28% from the one measured at finite temperature and usually too high, by half or more in all five with barriers under 5 meV per atom. At worst it was 6.6 times the measured one in SrBi₂Ta₂O₉ and 3.5 times in Sn₂P₂S₆, or 1.9 and 2.3 times other published values, which we took up only after seeing those misses. No measurement tests the barrier or the field."}, "notes": ["The polarisation is the change from the reference, a non-polar structure halfway to the reversed crystal, on the one branch that the Berry phase follows over 7 points of a path from there to the crystal, which are interpolated and not relaxed. It is the charge that this route carries, and one that moves other atoms, or turns whole molecules, can give another size or the opposite sign.", "The reference was relaxed with its symmetry held, and is given with its own axes, origin and order of sites.", "The shifts of the crystal's sites run from the reference to the crystal, and are measured from the mean of the O atoms.", "The reference is the top of the path. Another route could be easier.", "The ideal field comes from the path's steepest slope of the energy against the polarisation, with the whole crystal turning over at once. Real crystals switch at far lower fields, by moving the walls between domains, if they don't break down first.", "Where a cation has a lone pair, as Pb, Bi and Sn can, r²SCAN can greatly overstate the polar distortion, as it did in PbTiO₃ and Sn₂P₂S₆.", "Spin–orbit coupling, which the path leaves out, may narrow the gap along it, and if it closes the gap the polarisation doesn't hold.", "The remaining notes are on the crystal's structure and ground state.", "The gap in r²SCAN+rVV10 is typically 20 to 30% too narrow, by our tests."], "structure": {"cell": {"a": 21.429, "b": 5.459, "c": 5.53}, "sites": [["Bi", "2a", 0, 0, 0], ["Bi", "4c", 0.257, 0.0097, 0.0581], ["Bi", "4c", 0.3765, 0.5207, 0.0155], ["Nb", "2b", 0.5, 0, 0.0751], ["Nb", "4c", 0.1093, 0.0004, 0.5809], ["O", "2a", 0, 0, 0.6177], ["O", "4c", 0.0904, 0.7711, 0.8681], ["O", "4c", 0.0885, 0.2446, 0.8529], ["O", "4c", 0.1919, 0.0082, 0.5864], ["O", "4c", 0.3063, 0.7495, 0.3251], ["O", "4c", 0.3084, 0.2444, 0.3134], ["O", "4c", 0.4117, 0.5922, 0.6356], ["O", "4c", 0.4804, 0.2459, 0.3635]], "relaxed_in": "r²SCAN+rVV10", "starting_structure": "a calculated one from the Materials Project"}, "values": {"spontaneous_polarisation_μC_per_cm2": 59.2, "switching_barrier_upper_bound_meV_per_atom": 40.9, "polar_well_depth_upper_bound_meV_per_atom": 40.9, "ideal_switching_field_upper_bound_MV_per_cm": 12.2, "its_components_along_the_axes_μC_per_cm2": {"c": -59.2}, "quanta_between_branches_μC_per_cm2": {"c": 13.7}, "shifts_along_the_polarisation_Å": {"Bi1": 0.56, "Bi2": 0.23, "Bi3": 0.47, "Nb1": 0.14, "Nb2": 0.11, "O1": -0.09, "O2": -0.1, "O3": -0.01, "O4": 0.08, "O5": 0.14, "O6": 0.21, "O7": -0.19, "O8": -0.07}, "reference_band_gap_eV": 0.7, "reference_energy_above_the_crystal_meV_per_atom": 40.9, "reference_structure": {"space_group": "Pmna", "cell": {"a": 5.429, "b": 21.313, "c": 5.457}, "sites": [["Bi", "2a", 0, 0, 0], ["Bi", "4h", 0, 0.257, 0.011], ["Bi", "4h", 0, 0.3765, 0.5259], ["Nb", "2d", 0, 0.5, 0], ["Nb", "4h", 0, 0.1077, 0.4994], ["O", "2b", 0.5, 0, 0], ["O", "4g", 0.25, 0.0862, 0.25], ["O", "4g", 0.25, 0.3088, 0.25], ["O", "4g", 0.25, 0.4808, 0.25], ["O", "4g", 0.25, 0.6924, 0.25], ["O", "4g", 0.25, 0.9124, 0.25], ["O", "4h", 0, 0.1911, 0.4905], ["O", "4h", 0, 0.4096, 0.9109]]}}, "ground_state": {"method": "r²SCAN+rVV10", "program": "dft", "energy_above_hull_meV_per_atom": 14, "magnetic_order": "none"}, "notes_on_the_results": {"notes": ["The path has a gap at every point that was calculated.", "Another reference, in space group P4/nbm, lies 48.7 meV per atom above the crystal. Its unrelaxed path's barrier is 48.7 meV per atom. It gives the same polarisation."]}, "run_times": {"this_property": ["The learned potential PET-OMat, screening of polarisation-switching paths (46 atoms, 2 paths): 24 s on 4 vCPUs (AMD EPYC).", "r²SCAN+rVV10 relaxation, 6 runs (46 atoms): from 53 s (64 k-points, 2 steps) to 3.3 min (16 k-points, 18 steps) on 16 vCPUs, summing to 12 min.", "r²SCAN+rVV10 single point with band energies, 4 runs (46 atoms, 32 k-points): from 14 s (bands at 7 k-points) to 54 s (bands at 42 k-points) on 16 vCPUs, summing to 2.0 min.", "r²SCAN+rVV10 single point with Berry-phase polarisation, 13 runs (46 atoms, 50 k-points): 63 s to 5.9 min each on 16 vCPUs, summing to 42 min.", "Together these used 15 vCPU-hours."]}}